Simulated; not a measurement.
{"step": "N2O* → NO* + N*", "covered_by": "O*, 12 in the cell, or 10.7 a nm²", "face": "Mo(110)", "about": "Part of a network of reactions for the thermal atomic layer deposition of Mo on itself. The slab was cut from the crystal at rev-vdW-DF2's lattice (a = 3.149 Å), and is 6.7 Å thick, with its lowest 50% of atoms held. In rev-vdW-DF2's tests of this slab with Cl, CO and an adatom, a finer k-mesh than the energies' moved an energy of adsorption by up to 0.03 eV (1.5%), a wider cell (where the site was the same) by 0.02 eV (0.8%), and more held layers by 0.02 eV (0.9%), where the percentages are of those energies' mean size. ", "method": "Plane-wave PAW DFT in our DFT code. rev-vdW-DF2 made the structures and vibrations, from starts that learned potentials proposed, and r²SCAN+rVV10, optB88-vdW and RPBE are single points on those structures. optB88-vdW is close kin to rev-vdW-DF2, so their agreement shows little. RPBE has no dispersion, so it binds large fragments too weakly, to the slab and to each other. A star marks what is adsorbed. Energies are electronic, with no zero-point energy unless they say so. PET-MAD ran with D3 dispersion. The slab is Mo64, with its lowest 32 atoms held, in a cell of 1.12 nm² by 22.5 Å, with a dipole correction. Its k-mesh is 2×2 shifted for structures and 3×3 for energies, which are extrapolated from a Gaussian smearing of 0.2 eV. Each energy had a search for lower electronic states. rev-vdW-DF2's also tested for a magnet, and the other methods have spin only where it found one. In a bond or a structure the slab's atoms are marked (s) and the layer's (l), and z is from the slab's highest atom under the layer alone. Atoms count as bonded within 1.22 times the sum of their covalent radii plus 0.1 Å, and hollows of different stacking aren't told apart. Wavenumbers are with the slab held still, so by the reduced mass the stretch of a bond to one of its atoms is too low, by up to about half where that atom is much the lighter. The layer is held still too, so the stretch of a heavy atom's bond to one of its light atoms can be several times too low. The layer's copies are spectators, and whatever the equation names is added to them. Every structure has that same count, which stay whole on the slab but are arranged anew, and its energy is taken against the layer alone, as its own search arranged it, which needn't be the lowest way. What is added can squeeze the spectators into the rest of a small cell, which can cost more than on a wide face at this coverage. Only a metal atom that is added, bare or in a complex, may bond to spectators, and not if one of its ligands is their like. Any other bond to one counts as another species, and so as another step. Whether such a layer would form, or last at a process's temperature, isn't tested here. Each reactant and product is at its lowest found, in a cell of its own with the whole layer. But N2O* was sought by landing the free molecule, so a lower form may lie behind a barrier. A path may pass through such a form, and the values still count from the given one.", "the_layer_alone_in_rev-vdW-DF2": {"copies_by_their_bonds": {"O to 3 Mo": 11, "O to 4 Mo": 1}}, "search": "The learned potential PET-MAD began 18 scans and 40 guesses with the bonds half made, tried tops in 112 further arrangements of the spectators, and refined the lowest. Another search began from a low pose of N2O* that DFT had relaxed, and DFT also tried pulling that apart. DFT tried only the lowest few paths, and a lower one may exist. Moves between sites, of the spectators too, are taken to be faster than the step.", "known_errors": ["Against 15 barriers of small molecules on Ru, Rh, Ir and NiAl, derived from measurements (three are those of functionals that match molecular beams, one of them RPBE), the mean absolute error was 0.41 eV (46% of the mean size) in rev-vdW-DF2, 0.50 (55%) in r²SCAN+rVV10, 0.35 (39%) in optB88-vdW and 0.16 (18%) in RPBE. On average rev-vdW-DF2 put the 7 from the gas 0.56 eV (77%) too low, the 5 splittings on the surface 0.29 eV (31%) too low and the 3 recombinations 0.28 eV (22%) too high. In rev-vdW-DF2, 29 differences between them of over 0.2 eV (0.87 on average) were 58% off, and 86% had the right sign. So rev-vdW-DF2 missed our pass mark (0.2 eV and 25%, with differences under 50% off and 85% right in sign). RPBE met it. Trends between faces are barely tested. No measured case had a halogen, a precursor or a large ligand, or was on Mo or a silicide.", "That check is of clean faces. Among spectators only two values were checked, water's binding among O on Ru and CO's barrier to burning among O on Rh (with 0.44 of a layer, against the measured 0.5), and the mean absolute error was 0.18 eV (20% of the mean size) in rev-vdW-DF2, 0.33 (37%) in r²SCAN+rVV10, 0.18 (21%) in optB88-vdW and 0.27 (30%) in RPBE. These are too few for a pass.", "A lower arrangement may exist. A fragment that is no step's reactant has seldom had such a start.", "Of 161 random states and tops on covered faces, a search twice as long from another seed found one lower by over 0.1 eV for 29 (18%), by 1.12 eV at most, and only a higher one for 25. It found one for 1 of the 2 that had none.", "In 14 random cases with no spin in the narrower cells, VASP's r²SCAN+rVV10 gave the saddles' heights over their two ends within 0.008 eV of this program's on average (1.0% of their mean size), and 0.04 eV at worst."], "outcome": "On the lowest proposed path DFT found no saddle, and its start relaxed straight to the products. The top is no stationary point: DFT relaxed it with its reacting coordinates held where PET-MAD's path was highest, and with springs on any other bond within the adsorbate that was about to part.", "top_above_the_reactants_eV": {"covered": {"rev-vdW-DF2": 0.65, "r²SCAN+rVV10": 0.82, "optB88-vdW": 0.62, "RPBE": 0.52, "range": "0.30 eV, 46% of their mean size (0.20 eV without RPBE)"}}, "top_above_the_free_molecule_eV": {"covered": {"r²SCAN+rVV10": -1.11, "optB88-vdW": -0.99, "RPBE": 0.01, "signs": "too near zero to tell"}}, "top_above_the_products_eV": {"covered": {"rev-vdW-DF2": 3.03, "r²SCAN+rVV10": 3.3, "optB88-vdW": 2.92, "RPBE": 2.61, "range": "0.69 eV, 23% of their mean size (0.38 eV without RPBE)"}}, "reaction_energy_eV": {"covered": {"rev-vdW-DF2": -2.37, "r²SCAN+rVV10": -2.48, "optB88-vdW": -2.29, "RPBE": -2.09, "range": "0.39 eV, 17% of their mean size (0.19 eV without RPBE)", "signs": "agree"}}, "entrance": "PET-MAD pressed the molecule through the layer onto the slab and lifted it off in several ways, and DFT relaxed only the highest point of the lowest one or two, with the height of its centre held and springs that keep its bonds from stretching far, which can raise it. A point whose layer then moved by over 0.8 Å is passed over, so the easiest way in may be lower. It lay 2.9 Å from the slab, and at -0.28 eV against the free molecule in rev-vdW-DF2. So no clear barrier over the gas was seen, but the potential may hide one further in. The layer moved by up to 0.3 Å in that relaxation, so a point further in may lie higher.", "rates": {"about": "By transition-state theory, at kT/h over the highest in free energy of the top and the two sides, with no tunnelling, diffusion or count of equivalent paths. Where two fragments meet, a constant is per site, and is to be multiplied by both coverages. The adsorbate's atoms vibrate harmonically on a rigid slab, with imaginary modes and those under 50 cm⁻¹ raised to that, which understates the entropy of what is loosely bound. They leave out the layer's own vibrations and the entropy of its arrangements.", "°C": [200, 300, 400], "forward": {"rev-vdW-DF2_zero_point_change_to_the_top_eV": -0.03, "rev-vdW-DF2_prefactor_over_the_top_at_300_°C_per_s": "5.0e+13", "log10_rate_constant_per_s": {"rev-vdW-DF2": [7.0, 8.3, 9.1], "r²SCAN+rVV10": [5.3, 6.8, 7.9], "optB88-vdW": [7.3, 8.5, 9.3], "RPBE": [8.4, 9.4, 10.1], "range": [3.1, 2.6, 2.2], "range_without_RPBE": [2.0, 1.7, 1.4]}}, "backward": {"rev-vdW-DF2_zero_point_change_to_the_top_eV": -0.01, "rev-vdW-DF2_prefactor_over_the_top_at_300_°C_per_s": "3.6e+13", "log10_rate_constant_per_s": {"rev-vdW-DF2": [-18.7, -13.0, -9.0], "r²SCAN+rVV10": [-21.6, -15.4, -11.1], "optB88-vdW": [-17.5, -12.0, -8.2], "RPBE": [-14.2, -9.3, -5.9], "range": [7.4, 6.1, 5.2], "range_without_RPBE": [4.1, 3.4, 2.9]}}, "from_the_gas": {"about": "Of an ideal gas that is trapped at every collision, and then either leaves or takes this step, on 15 sites a nm². It assumes a free way to where the path begins, which may be a ready hole in the layer, so the real chance may be orders of magnitude lower.", "collisions_per_site_and_s_at_10_Pa": [12000.0, 11000.0, 10000.0], "log10_chance_per_collision_if_the_way_in_is_free": {"rev-vdW-DF2": [0.0, 0.0, 0.0], "r²SCAN+rVV10": [0.0, 0.0, 0.0], "optB88-vdW": [0.0, 0.0, 0.0], "RPBE": [-3.4, -3.4, -3.3], "range": [3.4, 3.4, 3.3], "range_without_RPBE": [0.0, 0.0, 0.0]}}}, "in_rev-vdW-DF2": {"apart": {"N2O*": "N to 3 Mo; N to 2 Mo; O to 1 Mo", "N*": "N to 5 Mo", "NO*": "N to 4 Mo; O to 2 Mo"}, "along_the_path": {"top": {"eV_against_the_top_on_the_structures_mesh": 0.0, "parting_N1–N2_Å": 1.65, "bonded": "N to 4 Mo; N to 1 Mo"}, "after": {"eV_against_the_top_on_the_structures_mesh": -1.8, "parting_N1–N2_Å": 2.79, "bonded": "N to 5 Mo; N to 3 Mo"}}, "at_the_top": {"bonds_to_the_slab_Å": {"N1–Mo(s)": [2.06, 2.1, 2.12, 2.12], "N2–Mo(s)": [2.01]}, "own_bonds_Å": {"N1–N2": 1.65, "N2–O3": 1.18}, "bader_charge_e": -1.3, "bader_charges_e": {"N1": -1.06, "N2": 0.1, "O3": -0.34}, "work_function_eV": {"the_layer_alone": 5.94, "with_it": 6.16}, "wavenumbers_cm-1": "227i 44 158 281 336 489 516 607 1619", "to_the_nearest_spectators_Å": ["N2–O(l) 2.78", "N1–O(l) 3.07", "N1–O(l) 3.31"], "structure_Å": "N1 0.00 0.00 0.70; N2 0.72 -0.87 1.89; O3 0.44 -0.74 3.03; Mo(s) 1.61 -1.26 0.13; Mo(s) 1.34 1.38 -0.13; Mo(s) -1.10 -1.51 -0.16; Mo(s) -1.52 1.21 -0.16; O(l) 2.98 -2.29 1.09; O(l) -1.21 2.80 1.06; O(l) 1.54 2.89 1.12"}}, "notes": ["The clean face's top is no saddle."], "doubts": ["Some of these results are doubtful; see the notes after them."], "notes_on_the_results": {"doubts": ["In rev-vdW-DF2 3 of 7 starts of N2O* didn't stay as they were. The lowest of those became N2* + O*, 2.54 eV below the given state, which may be short-lived.", "On PET-MAD 8 of 56 starts of N2O* broke up, so it may split where it reaches the slab, as most of those starts put it in a ready hole in the layer. Its state is only the lowest that stayed whole.", "Another path has a saddle in rev-vdW-DF2, at +0.24 eV from this top."]}, "run_times": ["a search for a fragment's layers with the learned potential PET-MAD (89 atoms): 1,288 s on 16 vCPUs (AMD EPYC).", "anneals by molecular dynamics, and relaxations with a learned potential, and not DFT (76 atoms): 125 s on one shared H100.", "relaxations with a learned potential, and not DFT (76 atoms): 2 s on one shared H100.", "rev-vdW-DF2 relaxation of a slab in our DFT code, 5 runs (76 atoms): 40 to 86 s each on 16 vCPUs (AMD EPYC).", "rev-vdW-DF2 single point on a slab in our DFT code, with a search for lower electronic states, 3 runs (76 to 79 atoms): 17 to 657 s each on 16 vCPUs (AMD EPYC, Intel Xeon).", "a search for a fragment's poses with the learned potential PET-MAD (67 atoms): 565 s on 16 vCPUs (AMD EPYC).", "a search for a step's saddles with the learned potential PET-MAD, 3 runs (67 to 79 atoms): 794 to 1,283 s each on 16 vCPUs (AMD EPYC, Intel Xeon).", "a search for a fragment's poses among spectators with the learned potential PET-MAD (79 atoms): 399 s on 16 vCPUs (Intel Xeon).", "rev-vdW-DF2 search for a saddle and its ends in our DFT code, with the learned potential PET-MAD choosing the steps, 3 runs (79 atoms): 1,077 to 1,618 s each on 16 vCPUs (AMD EPYC).", "r²SCAN+rVV10 single point on a slab in our DFT code, with a search for lower electronic states, 2 runs (76 to 79 atoms): 117 to 493 s each on 16 vCPUs (AMD EPYC, Intel Xeon).", "optB88-vdW single point on a slab in our DFT code, with a search for lower electronic states, 2 runs (76 to 79 atoms): 35 to 53 s each on 16 vCPUs (AMD EPYC).", "RPBE single point on a slab in our DFT code, with a search for lower electronic states, 2 runs (76 to 79 atoms): 31 to 62 s each on 16 vCPUs (AMD EPYC, Intel Xeon).", "rev-vdW-DF2 force constants of an adsorbate by finite differences in our DFT code (79 atoms): 220 s on 16 vCPUs (AMD EPYC)."]}